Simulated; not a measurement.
{"formula": "K4U3Si4O17", "space_group": "C2/m", "property": "refractive index and optical absorption", "method": {"name": "r²SCAN+U by independent particles, moved to HSE06's gap, without excitons, local fields, phonons or spin–orbit coupling", "program": "dft", "known_error": "We have no test on magnets, and in our tests on 54 other crystals with direct gaps over 1.2 eV, it missed the refractive index measured below the gap by 3% on average."}, "notes": ["In a magnet one shift for all transitions is crude, and those within an ion's own shell, which colour many such crystals, are missing. With uranium, spin–orbit coupling could lower the edge by anything from almost nothing to about 1.2 eV, and no value from this spectrum is corrected for that. If p, d or f levels of uranium form a band edge, spin–orbit coupling mixes them, which can brighten a weak or forbidden transition, though not one that parity forbids, and can shrink the spread between polarisations. r²SCAN+U misplaces the f levels of uranium, so the transitions from or to them are unreliable.", "Spin–orbit coupling, which is left out, splits a partly filled f shell, and may change the gap and this spectrum markedly.", "The onsets share the error of HSE06's gap. We have no test on such magnets, and in our tests on four magnetic dioxides of actinides HSE06 missed the measured gap by 0.3 eV on average.", "The remaining notes are on the crystal's structure and ground state.", "The ground state's moments on uranium are the spins alone, without the orbital moments that spin–orbit coupling brings. The real moments on uranium, and their order, may be quite different, or they may vanish.", "In our tests on UO₂, CeO₂ and CeF₃, the gap in r²SCAN+U was about 1 to 3 eV too narrow (against the measured gaps in Chen and Kaltsoyannis, J. Phys. Chem. C 126, 11426, 2022; Lukens et al., Chemical Science, 2023; and Itoh et al., Journal of Luminescence, 2009).", "With spin–orbit coupling a gap in r²SCAN+U is usually too narrow, so it needn't be nearer the real one than the gap without.", "r²SCAN+U can choose the wrong magnetic order, or give one to a crystal that really has none."], "caution": "Some of these results are doubtful; see the notes after them.", "structure": {"cell": {"a": 11.471, "b": 7.547, "c": 11.619, "beta": 107.92}, "sites": [["K", "4i", 0.2856, 0, 0.4742], ["K", "4i", 0.3385, 0, 0.0539], ["U", "2a", 0, 0, 0], ["U", "4i", 0.0604, 0, 0.6877], ["Si", "8j", 0.154, 0.2962, 0.2359], ["O", "2c", 0, 0, 0.5], ["O", "4i", 0.1136, 0, 0.8697], ["O", "4i", 0.3996, 0, 0.7895], ["O", "8j", 0.0818, 0.1996, 0.3187], ["O", "8j", 0.1302, 0.2062, 0.1042], ["O", "8j", 0.202, 0.1997, 0.6849]], "relaxed_in": "r²SCAN+U (U = 1 eV on uranium)", "starting_structure": "a guess, made by putting other elements into another crystal's structure, and relaxing or resizing it with learned potentials"}, "values": {"refractive_index_at_long_wavelengths": 1.7, "electronic_permittivity": 2.9, "refractive_index_at_589_nm": 1.74, "refractive_index_at_589_nm_by_polarisation": {"along b": 1.67, "perpendicular to the bc plane": 1.71, "along c": 1.85}, "birefringence_at_long_wavelengths": 0.131, "birefringence_at_589_nm": 0.183, "abbe_number": null, "onset_of_direct_absorption_at_1_per_μm_eV": 2.87, "onset_above_band_gap_eV": 0.27, "onset_of_direct_absorption_at_10_per_μm_eV": 2.91, "direct_absorption_at_589_nm_per_μm": 0, "efficiency_of_an_ideal_solar_cell_0.5_μm_thick_by_direct_absorption_percent": 4.2}, "ground_state": {"method": "r²SCAN+U", "program": "dft", "energy_above_hull_meV_per_atom": 11, "magnetic_order": "antiferromagnetic"}, "notes_on_the_results": {"notes": ["Every transition is moved up by 1.09 eV, which makes the least direct gap 2.60 eV, as in HSE06. That is also its band gap.", "The transition across r²SCAN+U's least direct gap is forbidden or nearly so: its Kane energy 2|p|²/m is under 0.01 eV. No transition at that point up to 3.0 eV higher has a mean Kane energy of 1 eV.", "Some polarisation reaches 1 per μm at 2.86 eV, but from 4.43 to 5.14 eV none does, and only at 5.28 eV do they all. The first polarisation lies at 7° from c and the last nearly perpendicular to the ab plane, 30° apart. In between, the strongest absorption falls back to 0.02 per μm, at 3.69 eV.", "Up to 10 eV, the mean ε₂, smoothed by 0.1 eV, has peaks of 0.87 at 2.9 eV and 1.6 at 6.2 eV.", "The mean index rises by 0.0560 from 656 to 486 nm, for an Abbe number of 13.3, which doesn't count, since the crystal absorbs at or near those wavelengths.", "Sunlight (AM1.5G) offers 5.1 mA/cm² above the band gap of 2.60 eV, of which a film 500 nm thick on a mirror, with no reflection at its front, absorbs 2.0. With only the radiative loss of a perfect absorber with that gap, a film's efficiency would be 4.2%.", "A weaker band lies below the main absorption, and the onset at 1 per μm may be either's.", "The remaining notes are on the crystal's structure and ground state.", "The ground state's band edges weren't searched for again with spin–orbit coupling, so its gap with that may be too wide."]}, "run_times": {"this_property": ["HSE06 single point with band energies, 2 runs (56 atoms, 9 k-points, bands at 5 k-points, spin-polarised): 36 to 37 min each on 32 vCPUs (Intel Xeon).", "PBEsol+U single point, with its SCF unconverged, 2 runs (56 atoms, 6 k-points, spin-polarised): 3.4 to 19 min each on 4 vCPUs.", "PBEsol+U single point (56 atoms, 6 k-points, spin-polarised): 5.5 min on 16 vCPUs (Intel Xeon).", "PBEsol+U single point (56 atoms, 6 k-points, spin-polarised): 86 s on 4 vCPUs (Intel Xeon).", "PBEsol+U search for the lowest filling of the orbitals (56 atoms, 6 k-points, spin-polarised, light settings): 8.3 min on 16 vCPUs (Intel Xeon).", "r²SCAN+U single point with independent-particle optics, 2 runs (56 atoms, 49 k-points, spin-polarised): 5.4 min (1 k-point for the optics, 156 empty bands) and 2.1 h (263 empty bands, k·p interpolation between the k-points) on 16 vCPUs (Intel Xeon).", "Together these used 79 vCPU-hours."]}}